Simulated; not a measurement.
{"formula": "Ra3Sc4O9", "space_group": "R-3m", "property": "relaxed structure and formation energy", "method": {"name": "r²SCAN", "program": "dft", "known_error": "On oxides and halides in our tests, it missed measured formation enthalpies by 0.07 eV per atom and volumes by 1% on average."}, "notes": ["A learned potential took the relaxation's first steps, and DFT finished it. No distortion of lower symmetry was looked for, except any that an order of spins or orbitals brings, so the crystal may be unstable against one.", "The values with spin–orbit coupling rest on a further run, with no atom moved. All the others leave it out.", "The hull is built from a list of measured and predicted phases of these elements, in the same method. Most of those were relaxed by a learned potential and then loosely by DFT, which in a few left the potential's cell as it was.", "In our tests the cohesive energies of 22 transition metals missed by 0.4 eV per atom on average, and a compound carries its elements' errors in proportion.", "A label such as Ra1 counts that element's sites, in the structure's order.", "The formation energy is relative to bcc Ra, hcp Sc (ferromagnetic in r²SCAN, unlike the real metal; the moments lower that metal by about 40 meV per Sc atom) and O₂ molecules.", "Our list of phases has no other structure of this formula, so none was compared.", "Nearly all the compounds of Ra from which the hull is built are copies of like elements' compounds, so a missing competing phase is likelier than usual.", "Radium has no stable isotope, so this crystal is radioactive.", "The gap in r²SCAN is typically 20 to 30% too narrow, by our tests."], "structure": {"cell": {"a": 5.859, "c": 23.972}, "sites": [["Ra", "3a", 0, 0, 0], ["Ra", "6c", 0, 0, 0.4231], ["Sc", "6c", 0, 0, 0.1578], ["Sc", "6c", 0, 0, 0.2822], ["O", "9e", 0.5, 0, 0], ["O", "18h", 0.1605, 0.8395, 0.7774]], "relaxed_in": "r²SCAN", "before_relaxation": {"source": "a guess, made by putting other elements into another crystal's structure, with its cell estimated from like compounds, by learned potentials and a fit to DFT's volumes", "space_group": "R-3m", "cell": {"a": 5.853, "c": 24.146}, "sites": [["Ra", "3a", 0, 0, 0], ["Ra", "6c", 0, 0, 0.423], ["Sc", "6c", 0, 0, 0.1586], ["Sc", "6c", 0, 0, 0.2815], ["O", "9e", 0.5, 0, 0], ["O", "18h", 0.1602, 0.8398, 0.7775]]}}, "values": {"formation_energy_eV_per_atom": -3.443, "energy_above_hull_meV_per_atom": 0, "cohesive_energy_eV_per_atom": 6.32, "band_gap_eV": 4.06, "gap_is_direct": false, "least_direct_gap_eV": 4.15, "density_g_per_cm3": 7.0, "volume_Å3_per_atom": 14.85, "magnetic_order": "none", "formation_energy_with_spin_orbit_eV_per_atom": -3.444, "band_gap_with_spin_orbit_eV": 3.97, "least_direct_gap_with_spin_orbit_eV": 4.07, "dimensions_of_bonding": 3, "is_polar": false, "nearest_neighbours_Å": {"Sc–O": 2.09, "Ra–O": 2.74}, "neighbours": {"Ra1": "12 O (6 at 2.93 and 6 at 3.18 Å) [RaO₁₂ cuboctahedron]", "Ra2": "9 O (3 at 2.74 and 6 at 2.97 Å)", "Sc1": "6 O (3 at 2.09 and 3 at 2.25 Å) [ScO₆ trigonal prism]", "Sc2": "6 O (3 at 2.09 and 3 at 2.17 Å) [ScO₆ octahedron, angles 81 to 95°]", "O1": "2 Sc at 2.09 Å (180° apart) and 4 Ra (2 at 2.74 and 2 at 2.93 Å)", "O2": "3 Sc (1 at 2.09, 1 at 2.17 and 1 at 2.25 Å) and 3 Ra (2 at 2.97 and 1 at 3.18 Å)"}, "shortest_distances_of_other_pairs_Å": {"Sc–Sc": 2.98, "Ra–Sc": 3.38, "Ra–Ra": 3.69}, "lowest_mixture_of_other_formulas": [{"formula": "RaSc2O4", "space_group": "C2/c", "share_of_atoms": 0.656, "formation_energy_eV_per_atom": -3.537, "structure_is_by_analogy": true}, {"formula": "Ra3Sc2O6", "space_group": "I4/mmm", "share_of_atoms": 0.344, "formation_energy_eV_per_atom": -3.2, "structure_is_by_analogy": true}], "energy_above_that_mixture_meV_per_atom": -22}, "notes_on_the_results": {"notes": ["Through its 12 O, Ra1 shares faces with 6 Ra and 8 Sc, and corners with 6 Ra and 6 Sc. Through its 9 O, Ra2 shares faces with 3 Ra and 4 Sc, edges with 6 Sc, and corners with 9 Ra. Through its 6 O, Sc1 shares faces with 1 Ra and 1 Sc, edges with 6 Ra and 3 Sc, and corners with 3 Ra and 3 Sc (Sc–O–Sc 172°). Through its 6 O, Sc2 shares faces with 7 Ra and 1 Sc, and corners with 6 Sc (Sc–O–Sc 172 to 180°).", "The relaxed crystal is itself among the listed phases, one built by analogy with a form of Ba₃Lu₄O₉.", "No moments survive from a start with parallel spins.", "The band gap is indirect, from the zone-boundary point k = (0, 0, 1.5) to Γ. The least direct gap lies at Γ. Here k is in the reciprocal axes of the conventional cell."]}, "run_times": {"relaxation_and_ground_state": ["The learned potential PET-MAD, first guess at the structure, which DFT may not use (16 atoms): 10 s on 4 vCPUs (AMD EPYC).", "r²SCAN single point, 3 runs (16 atoms): from 10 s (36 k-points) to 20 s (196 k-points) on 4 vCPUs, summing to 50 s.", "r²SCAN relaxation (16 atoms, 49 k-points, 9 steps): 43 s on 4 vCPUs (AMD EPYC).", "r²SCAN single point with band energies, 2 runs (16 atoms, 49 k-points): 21 s (bands at 13 k-points) and 24 s (bands at 48 k-points) on 4 vCPUs (Intel Xeon).", "r²SCAN+SOC single point with band energies (16 atoms, 36 k-points, bands at 8 k-points): 18 s on 16 vCPUs (AMD EPYC).", "Together these used 15 vCPU-minutes."]}}